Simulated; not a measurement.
{"formula": "Ba2NdMoO6", "space_group": "C2/m", "property": "Bader charges", "method": {"name": "r²SCAN+U (U = 2.7 eV on Mo), with Bader's analysis of the density", "program": "our DFT code", "known_error": "In our tests on ten compounds of lanthanides with 4f in the core, our DFT code's charge on the lanthanide was 0.03 to 0.08 e higher than VASP's, and no other element's differed by more."}, "notes": ["Sites are numbered by element in the order of the structure's list, and are given only where an element's atoms differ by 0.05 e or more.", "A Bader charge is not an oxidation state: in a salt it's usually smaller, and in an alloy it also counts how the atoms share the space.", "Our own script averages the atoms' charges, and gives any maximum of the density on a bond between two like atoms of a non-metal or metalloid to those atoms.", "The remaining notes are on the crystal's structure and ground state.", "A measured crystal that otherwise matches it is reported with a distortion to a lower symmetry, which the calculated one lacks.", "Nd is calculated as trivalent, with its 4f electrons held in the core, so their moment and levels are left out. Its PAW file is pslibrary's, regenerated with an added f projector that was set by agreement with VASP.", "The gap in r²SCAN+U may be too narrow, but a U on Mo or W can also open a gap in a crystal that is really a metal.", "r²SCAN+U can choose the wrong magnetic order, or give one to a crystal that really has none.", "A U can give moments to a compound with one d electron that really has none, as it does the metal SrVO₃, and VO₂, whose ions really pair.", "With a U, an order of the d orbitals can distort a crystal far more than it really does."], "caution": "The crystal's structure or ground state is in some doubt; see the notes after the results.", "structure": {"cell": {"a": 8.408, "b": 8.701, "c": 5.994, "beta": 134.44}, "sites": [["Ba", "4g", 0, 0.2523, 0], ["Nd", "2c", 0, 0, 0.5], ["Mo", "2d", 0, 0.5, 0.5], ["O", "4h", 0, 0.2675, 0.5], ["O", "4i", 0.2328, 0, 0.4121], ["O", "4i", 0.3131, 0, 0.037]], "relaxed_in": "r²SCAN+U (U = 2.7 eV on Mo)", "starting_structure": "a calculated one from the Materials Project"}, "values": {"mean_charges_e": {"Ba": 1.58, "Nd": 2.15, "Mo": 2.67, "O": -1.33}, "charges_of_unlike_sites_e": {"O1": -1.35, "O2": -1.3, "O3": -1.34}, "mean_basin_volumes_Å3": {"Ba": 23.4, "Nd": 15.8, "Mo": 9.2, "O": 14.1}}, "ground_state": {"method": "r²SCAN+U", "program": "our DFT code", "energy_above_hull_meV_per_atom": 5, "magnetic_order_without_4f_moments": "antiferromagnetic"}, "notes_on_the_results": {"notes": ["The remaining notes are on the crystal's structure and ground state.", "The crystal's relaxation began in space group I4/m with 10 atoms in the primitive cell, and didn't keep that symmetry."]}, "run_times": {"this_property": ["Our DFT code, r²SCAN+U single point with Bader charges (20 atoms, 147 k-points, spin-polarised): 44 s on 16 vCPUs (AMD EPYC)."]}}